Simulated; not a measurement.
{"material": "amorphous Ta₂Zr₂O₉ on Si", "family": "amorphous insulators on silicon, germanium and other cubic channels", "design": {"channel": "Si", "host": "Zr", "guest": "Ta", "share": 0.5, "nitrogen": 0}, "what": "one cell of amorphous Ta₂Zr₂O₉", "formula": "Ta16Zr16O72", "method": "Quenched from the melt with the learned potential PET-MAD, which also gave the vibrations, and relaxed with its cell in r²SCAN (our DFT code). The gap with vibrations is from one snapshot, so its difference from the gap at rest is noisy. A gap is at Γ. It passes over one filled level for every 20 anions, and up to as many empty ones that are spread over fewer than ten atoms. The optical permittivity is from r²SCAN in VASP.", "check_against_measurements": {"summary": "This method failed its check, against internal photoemission from one group on 12 channels and photoemission from seven groups on silicon. Between channels, a change in the insulator's conduction edge over the channel's valence edge was 0.68 eV off (root mean square), where 0.5 was allowed and predicting no change gives 0.70. A change of insulator was 0.69 eV off for electrons, against 0.64, and 0.87 for holes, against 0.92. Without silica, both were about twice as far off as predicting no change. Against internal photoemission, the conduction edges of insulators other than silica lay 0.5 eV too low on silicon, on average, and 0.5 eV too high on germanium. Barriers for holes were 0.7 eV too high on average, and Al₂O₃'s and HfO₂'s on silicon 0.9 to 2.3 eV too high. Nine of the alloy channels weren't compared, SiGe among them. The channel's gap, which the barrier for electrons subtracts, is unchecked, as are the density, the permittivity and the bonds.", "properties": {}}, "caveats": ["By our own rule, a cell is partly crystallised if its cations' strongest Bragg peak is over half a perfect crystal's. Glassy ones have 0.15 to 0.4 of it, and some lie between.", "The hybrid's gaps of these glasses can miss those of real films by about 2 eV either way. Silica's is 9.9 eV against a measured 8.9 (Afanas'ev and Stesmans, 2000)."], "quench_ps": 13.8, "partly_crystallised": false, "density_g_cm3": 6.492, "optical_permittivity_zz": 4.305, "gap_ev": {"r2scan": 4.07, "hse06": 5.152, "dielectric_dependent_pbe0": 5.756, "dielectric_dependent_pbe0_with_vibrations": 5.363}, "cations": {"Ta": {"anions_around": 5.875, "median_bond_angstrom": 1.976}, "Zr": {"anions_around": 6.688, "median_bond_angstrom": 2.16}}, "largest_force_left_ev_angstrom": 0.027, "structure_from_learned_potential": {"lattice_angstrom": [[11.232, 0.0, 0.0], [0.0, 11.232, 0.0], [0.0, 0.0, 11.232]], "sites_fractional": [["O", 0.2687, 0.8762, 0.5114], ["Ta", 0.957, 0.961, 0.9737], ["Zr", 0.7288, 0.7649, 0.0787], ["O", 0.5184, 0.974, 0.8744], ["Ta", 0.4968, 0.6243, 0.9505], ["O", 0.072, 0.2986, 0.4611], ["O", 0.8136, 0.8448, 0.4888], ["Ta", 0.4691, 0.0148, 0.0217], ["O", 0.3967, 0.6641, 0.5557], ["O", 0.6629, 0.1876, 0.7752], ["Zr", 0.5392, 0.0073, 0.4649], ["O", 0.7857, 0.4499, 0.7165], ["O", 0.0732, 0.8352, 0.9877], ["O", 0.9121, 0.834, 0.8387], ["O", 0.3043, 0.9865, 0.0518], ["Zr", 0.2524, 0.833, 0.9147], ["O", 0.3292, 0.1671, 0.735], ["O", 0.5227, 0.6728, 0.3459], ["Zr", 0.3001, 0.991, 0.6713], ["O", 0.4955, 0.008, 0.6549], ["O", 0.9414, 0.3159, 0.9361], ["Ta", 0.3812, 0.7658, 0.4283], ["O", 0.4166, 0.7739, 0.9717], ["O", 0.0527, 0.512, 0.0836], ["O", 0.2747, 0.7077, 0.3109], ["O", 0.5526, 0.1613, 0.3271], ["O", 0.0979, 0.535, 0.3647], ["O", 0.9003, 0.2282, 0.668], ["O", 0.4432, 0.9085, 0.3573], ["O", 0.4958, 0.4621, 0.0824], ["Zr", 0.5571, 0.8368, 0.7448], ["Zr", 0.2774, 0.3284, 0.8148], ["Zr", 0.501, 0.2009, 0.6871], ["O", 0.5024, 0.4006, 0.316], ["O", 0.1968, 0.9683, 0.8113], ["O", 0.323, 0.4398, 0.6948], ["O", 0.9185, 0.9926, 0.6327], ["Zr", 0.3293, 0.6133, 0.7214], ["O", 0.0632, 0.7672, 0.4296], ["Ta", 0.433, 0.2825, 0.4155], ["O", 0.943, 0.5636, 0.8294], ["O", 0.6519, 0.7513, 0.9101], ["O", 0.6794, 0.9688, 0.3447], ["O", 0.9753, 0.4739, 0.5919], ["O", 0.0083, 0.6986, 0.2009], ["Zr", 0.6732, 0.7148, 0.4499], ["Ta", 0.7967, 0.4734, 0.5436], ["O", 0.2996, 0.226, 0.2758], ["O", 0.1875, 0.6061, 0.6024], ["Zr", 0.2058, 0.1253, 0.146], ["Ta", 0.0753, 0.3533, 0.0259], ["O", 0.3647, 0.5385, 0.9015], ["Zr", 0.045, 0.6516, 0.9542], ["Zr", 0.9715, 0.3917, 0.7691], ["O", 0.5642, 0.8275, 0.5416], ["Ta", 0.1715, 0.6169, 0.2093], ["O", 0.6013, 0.982, 0.1237], ["O", 0.7859, 0.3395, 0.4683], ["Zr", 0.763, 0.6041, 0.8354], ["O", 0.1804, 0.0066, 0.2774], ["O", 0.9822, 0.0894, 0.4446], ["O", 0.3023, 0.3728, 0.4563], ["O", 0.7187, 0.9393, 0.7314], ["O", 0.6407, 0.5002, 0.9164], ["Zr", 0.5688, 0.3356, 0.9849], ["Ta", 0.8244, 0.0166, 0.4293], ["O", 0.181, 0.6882, 0.832], ["O", 0.0519, 0.0663, 0.0581], ["Ta", 0.8682, 0.8326, 0.6793], ["O", 0.9429, 0.9193, 0.3169], ["O", 0.7102, 0.5164, 0.2454], ["Zr", 0.1802, 0.3594, 0.3273], ["Ta", 0.5577, 0.5377, 0.2348], ["O", 0.2536, 0.4745, 0.204], ["Ta", 0.0458, 0.1919, 0.5774], ["Ta", 0.0542, 0.6089, 0.5201], ["Ta", 0.7914, 0.0959, 0.7256], ["O", 0.3651, 0.8293, 0.745], ["O", 0.0855, 0.2761, 0.1822], ["O", 0.5259, 0.3139, 0.5545], ["O", 0.5721, 0.6703, 0.1098], ["Ta", 0.6684, 0.1173, 0.2168], ["O", 0.6524, 0.5566, 0.5158], ["O", 0.7375, 0.715, 0.6869], ["Zr", 0.1147, 0.9512, 0.4213], ["O", 0.4694, 0.3105, 0.839], ["O", 0.8808, 0.072, 0.8652], ["O", 0.9811, 0.7229, 0.6333], ["O", 0.1277, 0.4366, 0.8748], ["Ta", 0.9176, 0.7538, 0.3258], ["O", 0.5109, 0.6554, 0.7744], ["O", 0.4062, 0.1291, 0.5016], ["O", 0.4647, 0.1755, 0.0327], ["O", 0.117, 0.2801, 0.7094], ["O", 0.2149, 0.2572, 0.9908], ["O", 0.8335, 0.9158, 0.0715], ["O", 0.8148, 0.1291, 0.29], ["O", 0.676, 0.2371, 0.0997], ["O", 0.8676, 0.6209, 0.4404], ["O", 0.7171, 0.0854, 0.5435], ["O", 0.2088, 0.6843, 0.0638], ["O", 0.8464, 0.6605, 0.0039], ["O", 0.7561, 0.7515, 0.269], ["O", 0.1619, 0.0673, 0.5686]]}, "structure_after_r2scan": {"lattice_angstrom": [[11.745, -0.128, 0.314], [-0.128, 10.843, 0.259], [0.314, 0.259, 11.076]], "sites_fractional": [["O", 0.2608, 0.8628, 0.4965], ["Ta", 0.9543, 0.9825, 0.9627], ["Zr", 0.7183, 0.7838, 0.0764], ["O", 0.5222, 0.0241, 0.8707], ["Ta", 0.5032, 0.628, 0.9552], ["O", 0.0564, 0.3018, 0.4585], ["O", 0.816, 0.8478, 0.4882], ["Ta", 0.4636, 0.9797, 0.0232], ["O", 0.4065, 0.6689, 0.5675], ["O", 0.664, 0.2064, 0.7741], ["Zr", 0.5539, 0.0284, 0.4822], ["O", 0.7906, 0.4506, 0.7374], ["O", 0.0566, 0.8493, 0.9922], ["O", 0.9325, 0.8697, 0.8168], ["O", 0.2971, 0.9765, 0.0371], ["Zr", 0.2332, 0.8426, 0.9151], ["O", 0.3242, 0.1608, 0.7138], ["O", 0.522, 0.6567, 0.3516], ["Zr", 0.2878, 0.988, 0.6503], ["O", 0.4819, 0.0092, 0.6588], ["O", 0.927, 0.3112, 0.9463], ["Ta", 0.3749, 0.7577, 0.4311], ["O", 0.4394, 0.8095, 0.9708], ["O", 0.0535, 0.4799, 0.0767], ["O", 0.3027, 0.71, 0.2913], ["O", 0.5583, 0.147, 0.3179], ["O", 0.1169, 0.5277, 0.3843], ["O", 0.8947, 0.2433, 0.6607], ["O", 0.4866, 0.8791, 0.3929], ["O", 0.4815, 0.454, 0.0974], ["Zr", 0.5534, 0.8531, 0.756], ["Zr", 0.2553, 0.3048, 0.8003], ["Zr", 0.4996, 0.1847, 0.7255], ["O", 0.496, 0.3898, 0.3415], ["O", 0.1809, 0.9717, 0.7988], ["O", 0.3288, 0.4466, 0.7183], ["O", 0.9095, 0.022, 0.6084], ["Zr", 0.3231, 0.625, 0.7389], ["O", 0.0909, 0.7511, 0.3694], ["Ta", 0.4111, 0.2543, 0.4183], ["O", 0.9444, 0.5555, 0.8567], ["O", 0.6567, 0.7524, 0.9058], ["O", 0.686, 0.9545, 0.3497], ["O", 0.9788, 0.5012, 0.6128], ["O", 0.0003, 0.6709, 0.185], ["Zr", 0.6472, 0.76, 0.4293], ["Ta", 0.8045, 0.5066, 0.5628], ["O", 0.3181, 0.2349, 0.2738], ["O", 0.1947, 0.6196, 0.6085], ["Zr", 0.2542, 0.1387, 0.1368], ["Ta", 0.0662, 0.317, 0.0243], ["O", 0.36, 0.5737, 0.926], ["Zr", 0.0327, 0.647, 0.9818], ["Zr", 0.9645, 0.3827, 0.7768], ["O", 0.5965, 0.846, 0.5788], ["Ta", 0.1748, 0.6343, 0.2279], ["O", 0.5976, 0.9512, 0.1196], ["O", 0.7849, 0.3746, 0.4856], ["Zr", 0.7731, 0.5947, 0.8571], ["O", 0.1953, 0.008, 0.2639], ["O", 0.9896, 0.0904, 0.4146], ["O", 0.2879, 0.3381, 0.4761], ["O", 0.726, 0.9401, 0.7345], ["O", 0.6223, 0.497, 0.9204], ["Zr", 0.5444, 0.3233, 0.9993], ["Ta", 0.8349, 0.022, 0.4208], ["O", 0.1682, 0.6843, 0.8479], ["O", 0.0371, 0.112, 0.0209], ["Ta", 0.8811, 0.842, 0.6671], ["O", 0.948, 0.9117, 0.308], ["O", 0.6982, 0.4944, 0.226], ["Zr", 0.1814, 0.3542, 0.331], ["Ta", 0.5542, 0.5251, 0.2411], ["O", 0.2476, 0.4863, 0.2087], ["Ta", 0.0312, 0.1786, 0.5731], ["Ta", 0.0701, 0.6241, 0.5225], ["Ta", 0.7822, 0.1099, 0.7185], ["O", 0.3505, 0.8338, 0.7544], ["O", 0.1156, 0.2594, 0.1889], ["O", 0.5211, 0.234, 0.5505], ["O", 0.5679, 0.6731, 0.1121], ["Ta", 0.6686, 0.0951, 0.2076], ["O", 0.682, 0.6052, 0.5165], ["O", 0.796, 0.694, 0.7004], ["Zr", 0.1115, 0.9446, 0.4028], ["O", 0.4461, 0.2923, 0.8635], ["O", 0.869, 0.0883, 0.8532], ["O", 0.0156, 0.7842, 0.5875], ["O", 0.1166, 0.403, 0.8661], ["Ta", 0.9165, 0.7404, 0.3097], ["O", 0.5074, 0.6695, 0.7782], ["O", 0.3819, 0.0805, 0.4699], ["O", 0.4369, 0.1459, 0.078], ["O", 0.1057, 0.2578, 0.7006], ["O", 0.2252, 0.2514, 0.9839], ["O", 0.827, 0.9393, 0.0675], ["O", 0.8073, 0.13, 0.2752], ["O", 0.6605, 0.215, 0.0805], ["O", 0.9033, 0.6207, 0.4398], ["O", 0.7227, 0.0934, 0.5326], ["O", 0.1976, 0.7048, 0.0731], ["O", 0.8411, 0.6794, 0.0106], ["O", 0.7637, 0.7441, 0.2603], ["O", 0.1472, 0.0533, 0.556]]}, "run_times": ["r²SCAN and HSE06 on the channel's crystal in our DFT code (8 atoms): 26 s on 16 vCPUs (Intel Xeon).", "melt, quench and vibrations of the glass with PET-MAD, 6 runs (104 atoms): 978 to 2,252 s each on 4 vCPUs (AMD EPYC, Intel Xeon).", "r²SCAN relaxation of the glass in our DFT code, 6 runs (104 atoms): 138 to 628 s each on 16 vCPUs (AMD EPYC, Intel Xeon).", "levels of the glass in our DFT code, once with HSE06 and twice with dielectric-dependent PBE0, 6 runs (104 atoms): 210 to 450 s each on 16 vCPUs (AMD EPYC).", "melt and quench of the insulator on the channel with PET-MAD, 10 runs (208 atoms): 458 to 1,160 s each on 16 vCPUs (AMD EPYC, Intel Xeon).", "r²SCAN relaxation of the stack in our DFT code, 10 runs (208 atoms): 94 to 381 s each on 16 vCPUs (AMD EPYC, Intel Xeon)."]}